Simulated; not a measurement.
{"formula": "PtAgAu4", "space_group": "Cmmm", "property": "Bader charges", "method": {"name": "r²SCAN, with Bader's analysis of the density", "program": "our DFT code", "known_error": "In our tests on over 100 crystals, our DFT code's and VASP's mean charges of an element differed by 0.01 e in the median, and by about 0.3 e at most, in perchlorates, where our DFT code's match a calculation with all the electrons."}, "notes": ["A Bader charge is not an oxidation state: in a salt it's usually smaller, and in an alloy it also counts how the atoms share the space.", "Our own script averages the atoms' charges, and gives any maximum of the density on a bond between two like atoms of a non-metal or metalloid to those atoms.", "Electrons between the atoms, as in an electride, count as an atom's unless the density has a maximum there.", "The values leave out spin–orbit coupling."], "structure": {"cell": {"a": 4.174, "b": 11.931, "c": 4.11}, "sites": [["Pt", "2a", 0, 0, 0], ["Ag", "2c", 0.5, 0, 0.5], ["Au", "4i", 0, 0.3346, 0], ["Au", "4j", 0, 0.1632, 0.5]], "relaxed_in": "r²SCAN", "starting_structure": "a calculated one from the Alexandria database"}, "values": {"mean_charges_e": {"Pt": -0.19, "Ag": 0.33, "Au": -0.03}, "mean_basin_volumes_Å3": {"Pt": 17.8, "Ag": 14.5, "Au": 17.5}}, "ground_state": {"method": "r²SCAN", "program": "our DFT code", "energy_above_hull_meV_per_atom": 18, "magnetic_order": "none"}, "run_times": {"this_property": ["Our DFT code, r²SCAN single point with Bader charges (6 atoms, 864 k-points): 27 s on 4 vCPUs (AMD EPYC)."]}}